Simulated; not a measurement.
{"series": "A molecule breaks one of a surface atom's bonds (the proton's relay: H₂O; the surface: Si(100)-(2×1), with one H on each dimer atom; the site: 1; the bond: to *SiH (a dimer bond); the atom's end groups: H; the atom's bonds to the solid: 3)", "what_changes": "the etchant", "about": "These values are gathered from the members' own records, and the series may have further members that aren't given here. A pair of members is compared in the methods that have both. The methods disagree on it if two put it in opposite orders, each by more than any stated margin, and it's otherwise too close to tell if one is within that margin. Signs are counted likewise. A percentage is null where the mean size is within the margin. Agreement between methods doesn't show that they're right.", "quantities": [{"quantity": "the barrier from the lowest earlier minimum on the surface to the saddle, in eV", "methods_and_checks": ["Plane-wave PAW DFT on slabs in the DFT code, with no zero-point terms. A learned potential proposed the structures, r²SCAN+rVV10 converged them, and any other method is a single point on those. Where 17 saddles from the same search were set against experiments, mostly for small molecules on silicon and metals, r²SCAN+rVV10's energy from the gas was off by 0.38 eV on average (70% of their mean size), and too low in 16. Against seven measured activation energies of eliminations from silanes, halodisilanes and germanes in the gas, r²SCAN+rVV10 with zero-point terms was off by 0.18 eV on average (8%), and missed our mark on the changes between like reactions (0.28 eV off, or about 100% of their mean size). On those molecules ωB97M-V (7%) and CCSD(T) (5%) met our marks. The highest step of one atom's removal didn't predict the measured activation energies of eight whole etches of Si and SiO₂, and missed our mark. Three of those, all by halogens or their atoms, had a stage for which no path to a stable product was found, and the other five were off by 0.8 eV on average (about 80%). RPBE has no dispersion term, so can put a state that dispersion binds, as it does a large adsorbed molecule, far too high. The methods' agreement is therefore also counted without it. A value “on a cluster” is a hybrid's on the slab, corrected to the named method on a cluster that is cut from it, and so isn't independent of that hybrid's."], "members": [{"member": "HF", "note": "Its own record lists a doubt.", "r²SCAN+rVV10": 1.26, "CCSD(T) on a cluster": 1.5, "HSE06-D3(BJ)": 1.27, "rev-vdW-DF2": 1.22, "RPBE": 1.56, "ωB97M-V": 1.36}, {"member": "H₂O", "note": "Its own record lists a doubt.", "r²SCAN+rVV10": 1.25, "CCSD(T) on a cluster": 1.52, "HSE06-D3(BJ)": 1.23, "rev-vdW-DF2": 1.16, "RPBE": 1.27, "ωB97M-V": 1.41}], "agreement": {"margin": 0.03, "all methods but CCSD(T) on a cluster and RPBE": {"on_each_member's_sign": {"agree": 2, "disagree": 0}, "on_each_pair's_order": {"agree": 0, "disagree": 1}}, "all methods": {"on_each_member's_sign": {"agree": 2, "disagree": 0}, "on_each_pair's_order": {"agree": 0, "disagree": 1}}, "HSE06-D3(BJ) against r²SCAN+rVV10": {"on_each_member's_sign": {"agree": 2, "disagree": 0}, "on_each_pair's_order": {"agree": 0, "disagree": 0, "too_close_to_tell": 1}, "mean_difference": -0.005, "mean_absolute_difference_as_percent_of_the_mean_size": 1.2, "mean_absolute_difference_in_changes_between_members_as_percent_of_their_mean_size": null}, "rev-vdW-DF2 against r²SCAN+rVV10": {"on_each_member's_sign": {"agree": 2, "disagree": 0}, "on_each_pair's_order": {"agree": 0, "disagree": 0, "too_close_to_tell": 1}, "mean_difference": -0.065, "mean_absolute_difference_as_percent_of_the_mean_size": 5.2, "mean_absolute_difference_in_changes_between_members_as_percent_of_their_mean_size": null}, "ωB97M-V against r²SCAN+rVV10": {"on_each_member's_sign": {"agree": 2, "disagree": 0}, "on_each_pair's_order": {"agree": 0, "disagree": 0, "too_close_to_tell": 1}, "mean_difference": 0.13, "mean_absolute_difference_as_percent_of_the_mean_size": 10.4, "mean_absolute_difference_in_changes_between_members_as_percent_of_their_mean_size": null}, "CCSD(T) on a cluster against r²SCAN+rVV10": {"on_each_member's_sign": {"agree": 2, "disagree": 0}, "on_each_pair's_order": {"agree": 0, "disagree": 0, "too_close_to_tell": 1}, "mean_difference": 0.255, "mean_absolute_difference_as_percent_of_the_mean_size": 20.3, "mean_absolute_difference_in_changes_between_members_as_percent_of_their_mean_size": null}, "RPBE against r²SCAN+rVV10": {"on_each_member's_sign": {"agree": 2, "disagree": 0}, "on_each_pair's_order": {"agree": 0, "disagree": 0, "too_close_to_tell": 1}, "mean_difference": 0.16, "mean_absolute_difference_as_percent_of_the_mean_size": 12.7, "mean_absolute_difference_in_changes_between_members_as_percent_of_their_mean_size": null}}}, {"quantity": "the largest rise on the whole way from the reactants to the products, any desorption included, in eV", "methods_and_checks": ["Plane-wave PAW DFT on slabs in the DFT code, with no zero-point terms. A learned potential proposed the structures, r²SCAN+rVV10 converged them, and any other method is a single point on those. Where 17 saddles from the same search were set against experiments, mostly for small molecules on silicon and metals, r²SCAN+rVV10's energy from the gas was off by 0.38 eV on average (70% of their mean size), and too low in 16. Against seven measured activation energies of eliminations from silanes, halodisilanes and germanes in the gas, r²SCAN+rVV10 with zero-point terms was off by 0.18 eV on average (8%), and missed our mark on the changes between like reactions (0.28 eV off, or about 100% of their mean size). On those molecules ωB97M-V (7%) and CCSD(T) (5%) met our marks. The highest step of one atom's removal didn't predict the measured activation energies of eight whole etches of Si and SiO₂, and missed our mark. Three of those, all by halogens or their atoms, had a stage for which no path to a stable product was found, and the other five were off by 0.8 eV on average (about 80%). RPBE has no dispersion term, so can put a state that dispersion binds, as it does a large adsorbed molecule, far too high. The methods' agreement is therefore also counted without it. A value “on a cluster” is a hybrid's on the slab, corrected to the named method on a cluster that is cut from it, and so isn't independent of that hybrid's."], "members": [{"member": "HF", "note": "Its own record lists a doubt.", "r²SCAN+rVV10": 1.26, "CCSD(T) on a cluster": 1.5, "HSE06-D3(BJ)": 1.27, "rev-vdW-DF2": 1.22, "RPBE": 1.56, "ωB97M-V": 1.36}, {"member": "H₂O", "note": "Its own record lists a doubt.", "r²SCAN+rVV10": 1.25, "CCSD(T) on a cluster": 1.52, "HSE06-D3(BJ)": 1.23, "rev-vdW-DF2": 1.16, "RPBE": 1.41, "ωB97M-V": 1.41}], "agreement": {"margin": 0.03, "all methods but CCSD(T) on a cluster and RPBE": {"on_each_member's_sign": {"agree": 2, "disagree": 0}, "on_each_pair's_order": {"agree": 0, "disagree": 1}}, "all methods": {"on_each_member's_sign": {"agree": 2, "disagree": 0}, "on_each_pair's_order": {"agree": 0, "disagree": 1}}, "HSE06-D3(BJ) against r²SCAN+rVV10": {"on_each_member's_sign": {"agree": 2, "disagree": 0}, "on_each_pair's_order": {"agree": 0, "disagree": 0, "too_close_to_tell": 1}, "mean_difference": -0.005, "mean_absolute_difference_as_percent_of_the_mean_size": 1.2, "mean_absolute_difference_in_changes_between_members_as_percent_of_their_mean_size": null}, "rev-vdW-DF2 against r²SCAN+rVV10": {"on_each_member's_sign": {"agree": 2, "disagree": 0}, "on_each_pair's_order": {"agree": 0, "disagree": 0, "too_close_to_tell": 1}, "mean_difference": -0.065, "mean_absolute_difference_as_percent_of_the_mean_size": 5.2, "mean_absolute_difference_in_changes_between_members_as_percent_of_their_mean_size": null}, "ωB97M-V against r²SCAN+rVV10": {"on_each_member's_sign": {"agree": 2, "disagree": 0}, "on_each_pair's_order": {"agree": 0, "disagree": 0, "too_close_to_tell": 1}, "mean_difference": 0.13, "mean_absolute_difference_as_percent_of_the_mean_size": 10.4, "mean_absolute_difference_in_changes_between_members_as_percent_of_their_mean_size": null}, "CCSD(T) on a cluster against r²SCAN+rVV10": {"on_each_member's_sign": {"agree": 2, "disagree": 0}, "on_each_pair's_order": {"agree": 0, "disagree": 0, "too_close_to_tell": 1}, "mean_difference": 0.255, "mean_absolute_difference_as_percent_of_the_mean_size": 20.3, "mean_absolute_difference_in_changes_between_members_as_percent_of_their_mean_size": null}, "RPBE against r²SCAN+rVV10": {"on_each_member's_sign": {"agree": 2, "disagree": 0}, "on_each_pair's_order": {"agree": 0, "disagree": 0, "too_close_to_tell": 1}, "mean_difference": 0.23, "mean_absolute_difference_as_percent_of_the_mean_size": 18.3, "mean_absolute_difference_in_changes_between_members_as_percent_of_their_mean_size": null}}}, {"quantity": "the saddle's energy from the gas, in eV", "methods_and_checks": ["Plane-wave PAW DFT on slabs in the DFT code, with no zero-point terms. A learned potential proposed the structures, r²SCAN+rVV10 converged them, and any other method is a single point on those. Where 17 saddles from the same search were set against experiments, mostly for small molecules on silicon and metals, r²SCAN+rVV10's energy from the gas was off by 0.38 eV on average (70% of their mean size), and too low in 16. Against seven measured activation energies of eliminations from silanes, halodisilanes and germanes in the gas, r²SCAN+rVV10 with zero-point terms was off by 0.18 eV on average (8%), and missed our mark on the changes between like reactions (0.28 eV off, or about 100% of their mean size). On those molecules ωB97M-V (7%) and CCSD(T) (5%) met our marks. The highest step of one atom's removal didn't predict the measured activation energies of eight whole etches of Si and SiO₂, and missed our mark. Three of those, all by halogens or their atoms, had a stage for which no path to a stable product was found, and the other five were off by 0.8 eV on average (about 80%). RPBE has no dispersion term, so can put a state that dispersion binds, as it does a large adsorbed molecule, far too high. The methods' agreement is therefore also counted without it. A value “on a cluster” is a hybrid's on the slab, corrected to the named method on a cluster that is cut from it, and so isn't independent of that hybrid's."], "members": [{"member": "HF", "note": "Its own record lists a doubt.", "r²SCAN+rVV10": 0.54, "CCSD(T) on a cluster": 0.88, "HSE06-D3(BJ)": 0.64, "rev-vdW-DF2": 0.58, "RPBE": 1.35, "ωB97M-V": 0.7}, {"member": "H₂O", "note": "Its own record lists a doubt.", "r²SCAN+rVV10": 0.59, "CCSD(T) on a cluster": 0.87, "HSE06-D3(BJ)": 0.64, "rev-vdW-DF2": 0.6, "RPBE": 1.41, "ωB97M-V": 0.73}], "agreement": {"margin": 0.03, "all methods but CCSD(T) on a cluster and RPBE": {"on_each_member's_sign": {"agree": 2, "disagree": 0}, "on_each_pair's_order": {"agree": 0, "disagree": 0, "too_close_to_tell": 1}}, "all methods": {"on_each_member's_sign": {"agree": 2, "disagree": 0}, "on_each_pair's_order": {"agree": 0, "disagree": 0, "too_close_to_tell": 1}}, "HSE06-D3(BJ) against r²SCAN+rVV10": {"on_each_member's_sign": {"agree": 2, "disagree": 0}, "on_each_pair's_order": {"agree": 0, "disagree": 0, "too_close_to_tell": 1}, "mean_difference": 0.075, "mean_absolute_difference_as_percent_of_the_mean_size": 13.3, "mean_absolute_difference_in_changes_between_members_as_percent_of_their_mean_size": 100.0}, "rev-vdW-DF2 against r²SCAN+rVV10": {"on_each_member's_sign": {"agree": 2, "disagree": 0}, "on_each_pair's_order": {"agree": 0, "disagree": 0, "too_close_to_tell": 1}, "mean_difference": 0.025, "mean_absolute_difference_as_percent_of_the_mean_size": 4.4, "mean_absolute_difference_in_changes_between_members_as_percent_of_their_mean_size": 60.0}, "ωB97M-V against r²SCAN+rVV10": {"on_each_member's_sign": {"agree": 2, "disagree": 0}, "on_each_pair's_order": {"agree": 0, "disagree": 0, "too_close_to_tell": 1}, "mean_difference": 0.15, "mean_absolute_difference_as_percent_of_the_mean_size": 26.5, "mean_absolute_difference_in_changes_between_members_as_percent_of_their_mean_size": 40.0}, "CCSD(T) on a cluster against r²SCAN+rVV10": {"on_each_member's_sign": {"agree": 2, "disagree": 0}, "on_each_pair's_order": {"agree": 0, "disagree": 0, "too_close_to_tell": 1}, "mean_difference": 0.31, "mean_absolute_difference_as_percent_of_the_mean_size": 54.9, "mean_absolute_difference_in_changes_between_members_as_percent_of_their_mean_size": 120.0}, "RPBE against r²SCAN+rVV10": {"on_each_member's_sign": {"agree": 2, "disagree": 0}, "on_each_pair's_order": {"agree": 1, "disagree": 0}, "mean_difference": 0.815, "mean_absolute_difference_as_percent_of_the_mean_size": 144.2, "mean_absolute_difference_in_changes_between_members_as_percent_of_their_mean_size": 20.0}}}, {"quantity": "the adsorption energy, in eV", "methods_and_checks": ["Plane-wave PAW DFT on slabs in the DFT code, with no zero-point terms. A learned potential proposed the structures, r²SCAN+rVV10 converged them, and any other method is a single point on those. Where 17 saddles from the same search were set against experiments, mostly for small molecules on silicon and metals, r²SCAN+rVV10's energy from the gas was off by 0.38 eV on average (70% of their mean size), and too low in 16. Against seven measured activation energies of eliminations from silanes, halodisilanes and germanes in the gas, r²SCAN+rVV10 with zero-point terms was off by 0.18 eV on average (8%), and missed our mark on the changes between like reactions (0.28 eV off, or about 100% of their mean size). On those molecules ωB97M-V (7%) and CCSD(T) (5%) met our marks. The highest step of one atom's removal didn't predict the measured activation energies of eight whole etches of Si and SiO₂, and missed our mark. Three of those, all by halogens or their atoms, had a stage for which no path to a stable product was found, and the other five were off by 0.8 eV on average (about 80%). RPBE has no dispersion term, so can put a state that dispersion binds, as it does a large adsorbed molecule, far too high. The methods' agreement is therefore also counted without it. A value “on a cluster” is a hybrid's on the slab, corrected to the named method on a cluster that is cut from it, and so isn't independent of that hybrid's."], "members": [{"member": "HF", "note": "Its own record lists a doubt.", "r²SCAN+rVV10": -0.72, "HSE06-D3(BJ)": -0.63, "rev-vdW-DF2": -0.64, "RPBE": -0.2}, {"member": "H₂O", "note": "Its own record lists a doubt.", "r²SCAN+rVV10": -0.66, "CCSD(T) on a cluster": -0.65, "HSE06-D3(BJ)": -0.59, "rev-vdW-DF2": -0.56, "RPBE": 0.13, "ωB97M-V": -0.68}]}, {"quantity": "the reaction energy, in eV", "methods_and_checks": ["Plane-wave PAW DFT on slabs in the DFT code, with no zero-point terms. A learned potential proposed the structures, r²SCAN+rVV10 converged them, and any other method is a single point on those. Where 17 saddles from the same search were set against experiments, mostly for small molecules on silicon and metals, r²SCAN+rVV10's energy from the gas was off by 0.38 eV on average (70% of their mean size), and too low in 16. Against seven measured activation energies of eliminations from silanes, halodisilanes and germanes in the gas, r²SCAN+rVV10 with zero-point terms was off by 0.18 eV on average (8%), and missed our mark on the changes between like reactions (0.28 eV off, or about 100% of their mean size). On those molecules ωB97M-V (7%) and CCSD(T) (5%) met our marks. The highest step of one atom's removal didn't predict the measured activation energies of eight whole etches of Si and SiO₂, and missed our mark. Three of those, all by halogens or their atoms, had a stage for which no path to a stable product was found, and the other five were off by 0.8 eV on average (about 80%). RPBE has no dispersion term, so can put a state that dispersion binds, as it does a large adsorbed molecule, far too high. The methods' agreement is therefore also counted without it. A value “on a cluster” is a hybrid's on the slab, corrected to the named method on a cluster that is cut from it, and so isn't independent of that hybrid's."], "members": [{"member": "HF", "note": "Its own record lists a doubt.", "r²SCAN+rVV10": -1.25, "CCSD(T) on a cluster": -1.21, "HSE06-D3(BJ)": -1.08, "rev-vdW-DF2": -1.15, "RPBE": -0.75, "ωB97M-V": -1.29}, {"member": "H₂O", "note": "Its own record lists a doubt. It's to the lowest product found. The path's own is -0.79 eV in r²SCAN+rVV10.", "r²SCAN+rVV10": -0.84, "CCSD(T) on a cluster": -0.82, "HSE06-D3(BJ)": -0.72, "rev-vdW-DF2": -0.77, "RPBE": -0.3, "ωB97M-V": -0.87}], "agreement": {"margin": 0.03, "all methods but CCSD(T) on a cluster and RPBE": {"on_each_member's_sign": {"agree": 2, "disagree": 0}, "on_each_pair's_order": {"agree": 1, "disagree": 0}}, "all methods": {"on_each_member's_sign": {"agree": 2, "disagree": 0}, "on_each_pair's_order": {"agree": 1, "disagree": 0}}, "HSE06-D3(BJ) against r²SCAN+rVV10": {"on_each_member's_sign": {"agree": 2, "disagree": 0}, "on_each_pair's_order": {"agree": 1, "disagree": 0}, "mean_difference": 0.145, "mean_absolute_difference_as_percent_of_the_mean_size": 13.9, "mean_absolute_difference_in_changes_between_members_as_percent_of_their_mean_size": 12.2}, "rev-vdW-DF2 against r²SCAN+rVV10": {"on_each_member's_sign": {"agree": 2, "disagree": 0}, "on_each_pair's_order": {"agree": 1, "disagree": 0}, "mean_difference": 0.085, "mean_absolute_difference_as_percent_of_the_mean_size": 8.1, "mean_absolute_difference_in_changes_between_members_as_percent_of_their_mean_size": 7.3}, "ωB97M-V against r²SCAN+rVV10": {"on_each_member's_sign": {"agree": 2, "disagree": 0}, "on_each_pair's_order": {"agree": 1, "disagree": 0}, "mean_difference": -0.035, "mean_absolute_difference_as_percent_of_the_mean_size": 3.3, "mean_absolute_difference_in_changes_between_members_as_percent_of_their_mean_size": 2.4}, "CCSD(T) on a cluster against r²SCAN+rVV10": {"on_each_member's_sign": {"agree": 2, "disagree": 0}, "on_each_pair's_order": {"agree": 1, "disagree": 0}, "mean_difference": 0.03, "mean_absolute_difference_as_percent_of_the_mean_size": 2.9, "mean_absolute_difference_in_changes_between_members_as_percent_of_their_mean_size": 4.9}, "RPBE against r²SCAN+rVV10": {"on_each_member's_sign": {"agree": 2, "disagree": 0}, "on_each_pair's_order": {"agree": 1, "disagree": 0}, "mean_difference": 0.52, "mean_absolute_difference_as_percent_of_the_mean_size": 49.8, "mean_absolute_difference_in_changes_between_members_as_percent_of_their_mean_size": 9.8}}}]}